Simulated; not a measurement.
{"formula": "Li2AgPdF6", "space_group": "P1", "property": "relaxed structure and formation energy", "method": {"name": "r²SCAN", "program": "dft", "known_error": "On oxides and halides in our tests, it missed measured formation enthalpies by 0.07 eV per atom and volumes by 1% on average. Its competing phases and elements may have used any of our builds. Put on one zero, their energies agreed within 0.13 meV per atom in nine of ten, but about one magnetic run in fifty ended in another state."}, "notes": ["A learned potential took the relaxation's first steps, and DFT finished it. No distortion of lower symmetry was looked for, except any that an order of spins or orbitals brings, so the crystal may be unstable against one.", "The hull is built from a list of measured and predicted phases of these elements, in the same method. Most of those were relaxed by a learned potential and then loosely by DFT, which in a few left the potential's cell as it was.", "In our tests the cohesive energies of 22 transition metals missed by 0.4 eV per atom on average, and a compound carries its elements' errors in proportion.", "A label such as Li1 counts that element's sites, in the structure's order.", "The formation energy is relative to bcc Li, fcc Ag, fcc Pd (ferromagnetic in r²SCAN, unlike the real metal; the moments lower that metal by about 10 meV per Pd atom) and F₂ molecules.", "Our list of phases has no other structure of this formula, so none was compared.", "Its gap is called direct or indirect in the zone of the magnetic cell, which is twice as large as the crystal's primitive cell and folds its bands.", "r²SCAN can choose the wrong magnetic order, or give one to a crystal that really has none."], "caution": "Some of these results are doubtful; see the notes after them.", "values": {"formation_energy_eV_per_atom": -2.079, "energy_above_hull_meV_per_atom": 47, "cohesive_energy_eV_per_atom": 3.62, "band_gap_eV": 0.88, "gap_is_direct": false, "least_direct_gap_eV": 1.03, "density_g_per_cm3": 4.64, "volume_Å3_per_atom": 12.24, "magnetic_order": "antiferromagnetic", "kind_of_order_is_decided_in_this_method": false, "net_moment_μB_per_formula_unit": 0.0, "dimensions_of_bonding": 3, "is_polar": true, "nearest_neighbours_Å": {"Li–F": 1.86, "Pd–F": 1.97, "Ag–F": 2.31}, "neighbours": {"Li1": "5 F (4 at 1.86 to 2.03 and 1 at 2.64 Å) [1 more F at 2.79 Å]", "Li2": "6 F (4 at 1.88 to 1.94 and 2 at 2.63 to 2.73 Å) [LiF₆ octahedron, uneven bonds, angles 69 to 115°]", "Ag": "6 F at 2.31 to 2.47 Å [AgF₆ octahedron, angles 78 to 107°]", "Pd": "6 F at 1.97 to 2.25 Å", "F1": "1 Li at 1.90 Å, 1 Pd at 1.97 Å and 1 Ag at 2.31 Å", "F2, F3 and F4": "2 Li (1 at 1.90 to 1.93 and 1 at 2.63 to 2.73 Å), 1 Pd at 1.97 to 1.98 Å and 1 Ag at 2.39 to 2.47 Å", "F5 and F6": "2 Li at 1.86 to 2.03 Å, 1 Pd at 2.20 to 2.25 Å and 1 Ag at 2.35 to 2.41 Å"}, "shortest_distances_of_other_pairs_Å": {"Li–Pd": 3.01, "Li–Ag": 3.04, "Li–Li": 3.49, "Ag–Pd": 3.78}, "lowest_mixture_of_other_formulas": [{"formula": "Ag2PdF6", "space_group": "P4_2/mnm", "share_of_atoms": 0.45, "formation_energy_eV_per_atom": -1.435, "structure_is_from": "OQMD"}, {"formula": "LiF", "space_group": "Fm-3m", "share_of_atoms": 0.4, "formation_energy_eV_per_atom": -3.171, "structure_is_from": "the Materials Project"}, {"formula": "PdF2", "space_group": "Pa-3", "share_of_atoms": 0.15, "formation_energy_eV_per_atom": -1.412, "structure_is_from": "the Materials Project"}], "energy_above_that_mixture_meV_per_atom": 47}, "structure": {"cell": {"a": 5.215, "b": 5.359, "c": 5.6, "alpha": 90.45, "beta": 65.09, "gamma": 62.92}, "sites": [["Li", "1a", 0, 0, 0], ["Li", "1a", 0.0119, 0.4227, 0.4681], ["Ag", "1a", 0.4573, 0.2436, 0.8289], ["Pd", "1a", 0.4427, 0.747, 0.359], ["F", "1a", 0.2476, 0.5363, 0.5814], ["F", "1a", 0.2642, 0.7035, 0.1232], ["F", "1a", 0.6043, 0.9868, 0.1481], ["F", "1a", 0.6081, 0.7782, 0.6086], ["F", "1a", 0.9325, 0.3371, 0.1776], ["F", "1a", 1.0006, 0.1394, 0.663]], "relaxed_in": "r²SCAN", "before_relaxation": {"source": "a calculated one from the Alexandria database", "space_group": "P1", "cell": {"a": 5.332, "b": 5.46, "c": 5.726, "alpha": 89.99, "beta": 65.05, "gamma": 62.62}, "sites": [["Li", "1a", 0, 0, 0], ["Li", "1a", 0.0105, 0.4232, 0.4693], ["Ag", "1a", 0.4564, 0.2432, 0.8341], ["Pd", "1a", 0.4446, 0.7452, 0.3567], ["F", "1a", 0.2594, 0.526, 0.5751], ["F", "1a", 0.2712, 0.6998, 0.1199], ["F", "1a", 0.6037, 0.9855, 0.1456], ["F", "1a", 0.6064, 0.7817, 0.6051], ["F", "1a", 0.9415, 0.3381, 0.1702], ["F", "1a", 0.993, 0.1352, 0.6617]]}}, "notes_on_the_results": {"notes": ["The lowest orders that were compared lie within 1 meV per magnetic atom of each other, so in this method the crystal would order only below about 10 K, if at all, unless other pairs of spins couple more strongly.", "Through its 5 F, Li1 shares edges with 2 Ag and 1 Pd, and corners with 5 Li (Li–F–Li 121 to 146°), 1 Ag and 3 Pd. Through its 6 F, Li2 shares a face with 1 Ag, edges with 3 Pd, and corners with 5 Li (Li–F–Li 121 to 146°) and 3 Ag. Through its 6 F, Ag shares a face with 1 Li, edges with 2 Li, and corners with 4 Li and 6 Pd. Through its 6 F, Pd shares edges with 4 Li, and corners with 3 Li and 6 Ag.", "The PdF₂ in the mixture lies 2 meV per atom below its usual form, which is in space group P4_2/mnm (COD 2310524).", "The magnetic order is undecided, since the lowest states are too close to rank with confidence.", "The gap depends on the order: in r²SCAN and on the same k-points, another state, with a net moment of 1.0 μB per formula unit, has a gap that is 0.06 eV narrower.", "Without a U, the gap in r²SCAN of a compound with moments on an open d shell can be several times too narrow."]}, "run_times": {"relaxation_and_ground_state": ["The learned potential PET-MAD, first guess at the structure, which DFT may not use (10 atoms): 15 s on 4 vCPUs (Intel Xeon).", "r²SCAN single point, 9 runs (10 atoms): from 20 s (100 k-points, light settings) to 47 s (120 k-points, spin-polarised, light settings) on 4 vCPUs (Intel Xeon), summing to 5.2 min.", "r²SCAN single point, 11 runs (spin-polarised): from 16 s (20 atoms, 50 k-points, light settings) to 52 s (10 atoms, 336 k-points) on 16 vCPUs (Intel Xeon), summing to 4.9 min.", "r²SCAN relaxation (10 atoms, 180 k-points, spin-polarised, 7 steps): 64 s on 16 vCPUs (Intel Xeon).", "r²SCAN single point with band energies, 2 runs (20 atoms, 168 k-points, spin-polarised): 57 s (bands at 29 k-points) and 1.7 min (bands at 275 k-points) on 16 vCPUs (Intel Xeon).", "Together these used 2.7 vCPU-hours."]}}